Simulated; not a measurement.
{"title": "HCl breaking the Si–Si back bond of (*Ge)(*GeH)(*Si)Si(OH), on Si₀.₅Ge₀.₅(100), with OH on each dimer's Si and H on its Ge, on alternate sides of the row, at site 2", "sort": "cleavage of a back bond", "process": "chemical etching, by neutral molecules or atoms in a vacuum, with no ions, light or solvent", "equation": "(*Ge)(*GeH)(*Si)Si(OH) + HCl(g) → (*Ge)(*GeH)SiCl(OH) + *SiH", "notation": "A star marks an atom that is bound to the rest of the solid, a dot a dangling bond, and (g) one molecule or atom in the gas.", "surface": "Si₀.₅Ge₀.₅(100), with OH on each dimer's Si and H on its Ge, on alternate sides of the row.", "molecules": ["HCl, hydrogen chloride"], "series": [{"series": "A molecule breaks one of a surface atom's bonds (the proton's relay: none; the surface: Si₀.₅Ge₀.₅(100), with OH on each dimer's Si and H on its Ge, on alternate sides of the row; the site: 2; the bond: to *Si (a back bond); the atom's end groups: (OH); the atom's bonds to the solid: 3)", "what_changes": "the etchant", "here": "HCl"}, {"series": "A molecule breaks one of a surface atom's bonds (the etchant: HCl; the proton's relay: none; the surface: Si₀.₅Ge₀.₅(100), with OH on each dimer's Si and H on its Ge, on alternate sides of the row; the site: 2; the atom's end groups: (OH); the atom's bonds to the solid: 3; the kind of bond: one to the solid)", "what_changes": "the bond", "here": "to *Si (a back bond)"}, {"series": "A molecule breaks one of a surface atom's bonds (the etchant: HCl; the proton's relay: none; the atom's end groups: (OH); the atom's bonds to the solid: 3; the kind of bond: one to the solid)", "what_changes": "the surface and its site, and where an atom has unlike bonds the one that breaks", "here": "Si₀.₅Ge₀.₅(100), with OH on each dimer's Si and H on its Ge, on alternate sides of the row; site 2; (*Ge)(*GeH)(*Si)Si(OH); bond to *Si (a back bond)"}], "method": {"slab": "The slab was cut from the bulk crystal, with 7 atomic layers and an H-capped back. The lowest 2 layers and their H are held. The best arrangements from annealing with the learned potential PET-MAD-S were at most 0.01 eV lower in DFT. For this record DFT relaxed all but the 32 held atoms of the slab's 84 (Ge₂₈Si₂₈H₂₄O₄), in a periodic cell of 11.07 by 11.07 Å at 90° (1.22 nm²) that is 27.5 Å high. The cell's sides and the held atoms' places were set beforehand, with our DFT code, another plane-wave PAW code.", "dft": "Plane-wave PAW DFT in VASP 6.6.1, with a cutoff of 500 eV, a 2×2 mesh of k-points shifted from Γ by 0.5 and 0.5 of a step, Gaussian smearing of 0.01 eV and a dipole correction. Each gas is one molecule in a box, at the same cutoff. The PAW datasets are VASP's Cl_h, Ge_GW, H_GW, O_GW_new and Si, whose projectors are applied in real space on slabs. Structures were converged on r²SCAN+rVV10's own forces, to 0.03 eV/Å unless a doubt says otherwise, by our optimiser, in which a learned potential only chooses the next point. Each energy is then a single point from a fresh start, with its total moment held at a whole number. Where a closed shell on a slab had orbitals that polarise easily, or a narrow gap, a start with opposed moments was tried too, and a triplet if that won, if the gap was narrow or, in r²SCAN+rVV10, if one atom had filled and empty levels close together. A molecule with a small gap was tried at other total moments. Other methods began from r²SCAN+rVV10's moments, and on a slab kept an open shell's total. The lowest state is given, and that search can miss a lower one. The values in HSE06-D3(BJ), rev-vdW-DF2 and RPBE are such single points on r²SCAN+rVV10's structures, and not those methods' own minima or saddles. RPBE has no dispersion term, so can put a state that dispersion binds, as it does a large adsorbed molecule, far too high. Short launches in RPBE start each run, seed its spins, and print the charges of r²SCAN+rVV10's orbitals, which they then hold still. Their energies and forces, of which VASP can warn, aren't used. HSE06's exact exchange is on VASP's coarser grid (PRECFOCK = Fast), which by an estimate puts about 1% of such cases off by 0.02 to 0.05 eV, or over 10% of a small value.", "search": "Paths were searched with the potential PET-MAD (PET-MAD-S 1.6, learned from r²SCAN without spin), with D3(BJ) added. From 1 choice of reacting atoms it relaxed 155 poses with the bonds half made, tried to climb from 6 of them to saddles, and drove the bonds from 42 other starts, and found 1 path. 3 of the lowest paths were then tried in DFT. Each saddle has a negative curvature in DFT, and was followed down on both sides. A lower path, or another reaction altogether, may exist. Any barrier between the gas and the path's start wasn't searched for in DFT. Beside those counts, a second search from 23 new starts, with another learned potential, offered DFT two further paths. The lowest product was also sought by a second search, from new starts. ", "clusters": "A value “on a cluster” is the slab's in HSE06-D3(BJ), plus the named method's less HSE06-D3(BJ)'s on H17ClGe4OSi5, which is cut from each structure around the reacting atoms, with H on its 13 cut bonds. A gas is its own cluster. Those runs are PySCF's, all-electron and scalar-relativistic (X2C), with density fitting and no counterpoise correction. The functionals are in x2c-TZVPPall with added diffuse functions, and the VV10 and rVV10 terms are evaluated on densities that were converged without them. Whatever the cluster leaves out, such as most of a molecule's binding by dispersion, stays the hybrid's. As a test of the cut, the change from r²SCAN+rVV10 to HSE06-D3(BJ) in the barrier differs by 0.01 eV between cluster and slab, or 1% of that value. In six steps of deposition, ωB97M-V's values on a cluster lay a mean 0.07 eV (6%) from its values on the whole slab in our DFT code, mostly binding more, and 0.19 eV (25%) for one adsorption.", "zero_point_terms": "They are harmonic, from the vibrations of 13 atoms at and around the reacting bonds, with all the others held. DFT's are from central differences of 0.03 Å, which soften the turning of an X–H, so that a free H₂'s or HF's reads up to about 200i cm⁻¹. "}, "known_errors": ["Where 17 saddles from the same search were set against experiments, mostly for small molecules on silicon and metals, r²SCAN+rVV10's energy from the gas was off by 0.38 eV on average (70% of their mean size), and too low in 16. Against seven measured activation energies of eliminations from silanes, halodisilanes and germanes in the gas, r²SCAN+rVV10 with zero-point terms was off by 0.18 eV on average (8%), and missed our mark on the changes between like reactions (0.28 eV off, or about 100% of their mean size). On those molecules ωB97M-V (7%) and CCSD(T) (5%) met our marks. The highest step of one atom's removal didn't predict the measured activation energies of eight whole etches of Si and SiO₂, and missed our mark. Three of those, all by halogens or their atoms, had a stage for which no path to a stable product was found, and the other five were off by 0.8 eV on average (about 80%). These checks, and any counts of repeated searches, are from calculations in our DFT code, another code. The quickest 26 of 28 steps that were searched afresh in both codes had the same sort of outcome, though in one a search found only a part of the path. Their r²SCAN+rVV10 barriers and other energies differed by a mean 0.018 eV (under 2%), and by at most 0.05 eV but for two reaction energies (0.13 and 0.28 eV), whose searches probably found different products. The other 2 weren't compared.", "In a random 44 steps with a whole barrier, a harder search from another seed moved that by a mean 0.04 eV (3%), and lowered no highest saddle by over 0.05 eV, but in two it found only a barrier 0.3 or 0.5 eV (5 or 48%) higher. Of eight with a partial or stray path, it lowered one by 1.05 eV (75% of those barriers' mean). Of 11 with no barrier, it gave a saddle in one. ", "Energies are electronic ones, extrapolated to no smearing, with no zero-point, thermal or entropy terms and no spin–orbit coupling. They hold for this slab and coverage, and the slab's size wasn't varied for this case."], "doubts": ["The alloy is one random arrangement, with each layer half Ge and every dimer Si–Ge, whereas Ge gathers at a real face."], "reacting_bonds": {"mechanism_searched": "The reacting Si atom gains Cl, and the Si atom from which it parts gains H.", "site_and_mechanism": "directly", "bonds_to_form": ["Si49–Cl85", "Si42–H86"], "bonds_to_break": ["Cl85–H86", "Si49–Si42"]}, "outcome": "Two saddles were found on the path. On the way other bonds change, and later change back (in intermediate 1, Si42–Cl85 and Si49–H86 formed). ", "values": [{"quantity": "barrier", "definition": "The energy of saddle 1 less that of the path's start. It's the path's largest rise from a minimum to a later saddle.", "eV": {"r²SCAN+rVV10": 1.19, "HSE06-D3(BJ)": 1.32, "rev-vdW-DF2": 1.13, "RPBE": 1.5, "ωB97M-V on a cluster": 1.41}, "agreement": "The slab's 3 methods with dispersion span 0.19 eV, or 16% of r²SCAN+rVV10's value.", "zero_point_term_to_add_eV": {"r²SCAN+rVV10": -0.07}}, {"quantity": "saddle's energy from the gas", "definition": "The energy of saddle 1 less that of the reactants apart. It's negative where the saddle lies below the gas's level.", "eV": {"r²SCAN+rVV10": 0.7, "HSE06-D3(BJ)": 0.82, "rev-vdW-DF2": 0.65, "RPBE": 1.35, "ωB97M-V on a cluster": 0.93}, "agreement": "The slab's 3 methods with dispersion agree on the sign, and span 0.17 eV, or 24% of r²SCAN+rVV10's value. RPBE, without dispersion, has the same sign as r²SCAN+rVV10.", "zero_point_term_to_add_eV": {"r²SCAN+rVV10": 0.0}}, {"quantity": "reverse barrier", "definition": "The energy of saddle 1 less that of the path's end. It's the largest such rise on the way back from the path's end.", "eV": {"r²SCAN+rVV10": 1.39, "HSE06-D3(BJ)": 1.41, "rev-vdW-DF2": 1.28, "RPBE": 1.45, "ωB97M-V on a cluster": 1.66}, "agreement": "The slab's 3 methods with dispersion span 0.13 eV, or 9% of r²SCAN+rVV10's value.", "zero_point_term_to_add_eV": {"r²SCAN+rVV10": -0.07}}, {"quantity": "adsorption energy", "definition": "The energy of the path's start less that of the reactants apart. It's negative where the gas binds, before it reacts. Only places near the reacting sites were searched.", "eV": {"r²SCAN+rVV10": -0.49, "HSE06-D3(BJ)": -0.5, "rev-vdW-DF2": -0.48, "RPBE": -0.15, "ωB97M-V on a cluster": -0.47}, "agreement": "The slab's 3 methods with dispersion agree on the sign, and span 0.02 eV, or 4% of r²SCAN+rVV10's value. RPBE, without dispersion, has the same sign as r²SCAN+rVV10.", "zero_point_term_to_add_eV": {"r²SCAN+rVV10": 0.06}}, {"quantity": "reaction energy", "definition": "The energy of the path's end less that of the reactants apart. It's negative where the step releases energy. The product is the minimum in which this path ends, and may not be the lowest.", "eV": {"r²SCAN+rVV10": -0.68, "HSE06-D3(BJ)": -0.59, "rev-vdW-DF2": -0.63, "RPBE": -0.1, "ωB97M-V on a cluster": -0.73}, "agreement": "The slab's 3 methods with dispersion agree on the sign, and span 0.09 eV, or 13% of r²SCAN+rVV10's value. RPBE, without dispersion, has the same sign as r²SCAN+rVV10.", "zero_point_term_to_add_eV": {"r²SCAN+rVV10": 0.07}}], "rate_constants": {"about": "log₁₀ of rates in s⁻¹ over one saddle at one site, by harmonic transition-state theory. Each takes its method's energies, and r²SCAN+rVV10's quantum vibrations of the atoms that the zero-point terms cover, with those under 50 cm⁻¹ raised to that. The spread is that of the methods with dispersion. It isn't the whole error, since tunnelling, other paths, anharmonic motion and the other atoms' entropy are left out. None is given where a barrier is too low for the theory, or from a molecule that the method binds by under 3kT. They haven't been checked against measurements, and aren't rates of growth or etching.", "tables": [{"of": "From the gas over saddle 1. It's for a free site and an ideal gas at 1 Torr, and holds while adsorbed molecules mostly desorb again. None is given where they would mostly fill the site.", "rates": [{"celsius": 25, "log10_per_second": {"r²SCAN+rVV10": -9.3, "HSE06-D3(BJ)": -11.2, "rev-vdW-DF2": -8.4, "RPBE": -20.3, "ωB97M-V on a cluster": -13.2}, "spread_in_decades": 4.8}, {"celsius": 250, "log10_per_second": {"r²SCAN+rVV10": -4.4, "HSE06-D3(BJ)": -5.5, "rev-vdW-DF2": -3.8, "RPBE": -10.6, "ωB97M-V on a cluster": -6.6}, "spread_in_decades": 2.8}, {"celsius": 600, "log10_per_second": {"r²SCAN+rVV10": -1.6, "HSE06-D3(BJ)": -2.3, "rev-vdW-DF2": -1.3, "RPBE": -5.4, "ωB97M-V on a cluster": -3.0}, "spread_in_decades": 1.7}]}, {"of": "From the path's start over saddle 1. The molecule can desorb instead, so this doesn't rank gases by how readily they react.", "rates": [{"celsius": 25, "log10_per_second": {"r²SCAN+rVV10": -6.7, "HSE06-D3(BJ)": -8.9, "rev-vdW-DF2": -5.7, "RPBE": -12.0, "ωB97M-V on a cluster": -10.4}, "spread_in_decades": 4.7}, {"celsius": 250, "log10_per_second": {"r²SCAN+rVV10": 1.5, "HSE06-D3(BJ)": 0.2, "rev-vdW-DF2": 2.1, "RPBE": null, "ωB97M-V on a cluster": -0.6}, "spread_in_decades": 2.7}, {"celsius": 600, "log10_per_second": {"r²SCAN+rVV10": 5.8, "HSE06-D3(BJ)": 5.1, "rev-vdW-DF2": 6.2, "RPBE": null, "ωB97M-V on a cluster": 4.6}, "spread_in_decades": 1.6}]}, {"of": "Backwards from the path's end over saddle 1.", "rates": [{"celsius": 25, "log10_per_second": {"r²SCAN+rVV10": -9.8, "HSE06-D3(BJ)": -10.2, "rev-vdW-DF2": -8.0, "RPBE": -10.9, "ωB97M-V on a cluster": -14.5}, "spread_in_decades": 6.5}, {"celsius": 250, "log10_per_second": {"r²SCAN+rVV10": -0.2, "HSE06-D3(BJ)": -0.4, "rev-vdW-DF2": 0.9, "RPBE": -0.8, "ωB97M-V on a cluster": -2.8}, "spread_in_decades": 3.7}, {"celsius": 600, "log10_per_second": {"r²SCAN+rVV10": 5.0, "HSE06-D3(BJ)": 4.8, "rev-vdW-DF2": 5.6, "RPBE": 4.6, "ωB97M-V on a cluster": 3.4}, "spread_in_decades": 2.2}]}]}, "notes": ["A separate search over sites and conformers found no product of this equation alone that lies more than 0.05 eV below this path's."], "states": {"about": "All of these are r²SCAN+rVV10's, unless a key names another method. An atom's number is its place in the cell, and a bonded neighbour is any atom within about 1.3 times the sum of the covalent radii, which at a saddle can be a mere contact. Energies count from the surface before the step, with any arriving gas far away. An imaginary wavenumber is from DFT's curvature along a direction that the optimiser's model gave, so its size is roughly a lower limit. Stiff vibrations are the harmonic ones above 1300 cm⁻¹, of the atoms around the reacting bonds alone. A slab's gap and edges are those of the whole thin slab at its k-points, surface states and underside included, so they aren't the material's own. Those points omit Γ, so they can overstate even the slab's gap, and serve only to compare states. Where a molecule has no bound empty level, its LUMO is a state of its box. The dipole is the whole cell's, and is positive where its positive end is on top. Bader's charges are left out where their basins were doubtful, and on a slab with covalent bonds between like atoms, where their signs can mislead. Hirshfeld's are on another scale, and are usually several times smaller. ", "in_order": [{"state": "the surface before the step", "is": "a minimum", "lengths_Å": {"Si49–Si42": 2.36}, "stiff_vibrations_per_cm": [2059, 2065, 3799], "bonded_neighbours_Å": {"Si42": "Si37 2.36, Si49 2.36, Si34 2.38, Ge50 2.41", "Si49": "O73 1.66, Si42 2.36, Ge41 2.40, Ge52 2.47"}, "hirshfeld_charges_e": {"Si42": -0.01, "Si49": 0.17}, "gap_eV": {"r²SCAN+rVV10": 1.49, "HSE06-D3(BJ)": 1.89}, "band_edges_from_the_vacuum_eV": {"r²SCAN+rVV10": {"highest_filled": -4.73, "lowest_empty": -3.24}, "HSE06-D3(BJ)": {"highest_filled": -4.99, "lowest_empty": -3.1}}, "dipole_e_Å": 0.22}, {"state": "the arriving gas", "is": "a molecule of HCl", "lengths_Å": {"Cl85–H86": 1.28}, "stiff_vibrations_per_cm": [2979], "bonded_neighbours_Å": {"Cl85": "H86 1.28", "H86": "Cl85 1.28"}, "hirshfeld_charges_e": {"Cl85": -0.11, "H86": 0.11}, "homo_lumo_gap_eV": {"r²SCAN+rVV10": 7.79, "HSE06-D3(BJ)": 8.3}}, {"state": "the path's start", "is": "a minimum", "energy_eV": -0.49, "lengths_Å": {"Si49–Cl85": 4.44, "Si42–H86": 4.65, "Cl85–H86": 1.33, "Si49–Si42": 2.37}, "stiff_vibrations_per_cm": [2074, 2089, 2300, 3645], "bonded_neighbours_Å": {"Si42": "Si37 2.36, Si49 2.37, Si34 2.38, Ge50 2.41", "Si49": "O73 1.64, Si42 2.37, Ge41 2.41, Ge52 2.46", "Cl85": "H86 1.33", "H86": "Cl85 1.33"}, "hirshfeld_charges_e": {"Si42": -0.01, "Si49": 0.18, "Cl85": -0.1, "H86": 0.07}, "gap_eV": {"r²SCAN+rVV10": 1.49, "HSE06-D3(BJ)": 1.9}, "dipole_e_Å": 0.02}, {"state": "saddle 1", "is": "a saddle", "energy_eV": 0.7, "lengths_Å": {"Si49–Cl85": 3.26, "Si42–H86": 1.66, "Cl85–H86": 1.94, "Si49–Si42": 2.75}, "angles_deg": {"H86–Cl85–Si49": 27, "Si42–Si49–Cl85": 65, "Cl85–H86–Si42": 130, "Si49–Si42–H86": 38}, "imaginary_wavenumber_per_cm": 424, "stiff_vibrations_per_cm": [1483, 2092, 2122, 3362], "bonded_neighbours_Å": {"Si42": "H86 1.66, Si37 2.36, Si34 2.39, Si49 2.75, Ge50 2.40", "Si49": "O73 1.63, H86 1.77, Ge41 2.40, Ge52 2.43, Si42 2.75", "Cl85": "none", "H86": "Si42 1.66, Si49 1.77"}, "hirshfeld_charges_e": {"Si42": 0.07, "Si49": 0.24, "Cl85": -0.22, "H86": -0.04}, "gap_eV": {"r²SCAN+rVV10": 1.56, "HSE06-D3(BJ)": 1.96}, "dipole_e_Å": -0.12}, {"state": "intermediate 1", "is": "a minimum", "energy_eV": 0.4, "lengths_Å": {"Si49–Cl85": 3.04, "Si42–H86": 1.82, "Cl85–H86": 2.54, "Si49–Si42": 3.16}, "other_bonds_since_the_reactants": "Si42–Cl85 and Si49–H86 formed"}, {"state": "saddle 2", "is": "a saddle", "energy_eV": 0.52, "lengths_Å": {"Si49–Cl85": 2.71, "Si42–H86": 1.64, "Cl85–H86": 2.59, "Si49–Si42": 3.08}, "angles_deg": {"H86–Cl85–Si49": 35, "Si42–Si49–Cl85": 54, "Cl85–H86–Si42": 74, "Si49–Si42–H86": 17}, "stiff_vibrations_per_cm": [1807, 2086, 2103, 3739], "bonded_neighbours_Å": {"Si42": "H86 1.64, Si34 2.37, Si37 2.40, Ge50 2.39, Cl85 2.66", "Si49": "H86 1.59, O73 1.64, Ge41 2.40, Ge52 2.44, Cl85 2.71", "Cl85": "Si42 2.66, Si49 2.71", "H86": "Si49 1.59, Si42 1.64"}, "hirshfeld_charges_e": {"Si42": 0.11, "Si49": 0.26, "Cl85": -0.18, "H86": -0.09}, "gap_eV": {"r²SCAN+rVV10": 1.57, "HSE06-D3(BJ)": 1.98}, "dipole_e_Å": 0.1}, {"state": "the path's end", "is": "a minimum", "energy_eV": -0.68, "lengths_Å": {"Si49–Cl85": 2.08, "Si42–H86": 1.49, "Cl85–H86": 2.67, "Si49–Si42": 3.73}, "stiff_vibrations_per_cm": [2082, 2104, 2162, 3780], "bonded_neighbours_Å": {"Si42": "H86 1.49, Si37 2.34, Si34 2.35, Ge50 2.39", "Si49": "O73 1.67, Cl85 2.08, Ge52 2.43, Ge41 2.47", "Cl85": "Si49 2.08", "H86": "Si42 1.49"}, "hirshfeld_charges_e": {"Si42": 0.05, "Si49": 0.25, "Cl85": -0.1, "H86": -0.09}, "gap_eV": {"r²SCAN+rVV10": 1.67, "HSE06-D3(BJ)": 2.08}, "dipole_e_Å": 0.16}]}, "structures": {"about": "Positions in Å of the reacting groups and the atoms that hold them, with the vacuum along +z. The minima and saddles are r²SCAN+rVV10's. The slab is periodic in its plane, so two bonded atoms may be printed a cell apart.", "the path's start": "Si34 5.54 8.30 12.65; Si37 8.28 5.54 12.38; Ge41 4.22 4.10 13.98; Si42 6.98 6.84 13.87; Si49 6.07 5.09 15.17; Ge50 8.80 7.78 15.14; Ge52 7.77 3.32 15.18; O73 5.73 5.46 16.74; Cl85 5.41 8.36 18.10; H86 5.38 9.46 17.36", "saddle 1": "Si34 5.52 8.33 12.67; Si37 8.27 5.49 12.39; Ge41 4.21 4.07 13.95; Si42 7.06 6.92 13.83; Si49 6.07 4.80 15.27; Ge50 8.85 7.80 15.17; Ge52 7.89 3.19 15.12; O73 5.89 4.96 16.88; Cl85 5.07 7.72 16.29; H86 6.00 6.55 15.06", "saddle 2": "Si34 5.49 8.35 12.62; Si37 8.24 5.58 12.40; Ge41 4.24 4.03 14.00; Si42 7.01 7.03 13.87; Si49 6.01 4.62 15.50; Ge50 8.84 7.84 15.17; Ge52 7.87 3.06 15.22; O73 5.84 4.66 17.13; Cl85 5.07 7.15 15.69; H86 6.97 5.66 14.76", "the path's end": "Si34 5.53 8.37 12.57; Si37 8.27 5.54 12.34; Ge41 4.22 4.02 14.12; Si42 7.01 6.95 13.72; Si49 5.87 4.17 15.94; Ge50 8.76 7.79 15.13; Ge52 7.94 3.11 15.24; O73 5.45 2.98 17.03; Cl85 5.87 5.88 17.12; H86 6.11 6.03 14.47"}, "run_times": ["search for the step's paths with the learned potential PET-MAD and D3(BJ) (86 atoms): 6,204 s on 16 vCPUs (AMD EPYC).", "starts for a second search with the learned potential PET-MAD and D3(BJ) (86 atoms): 289 s on 8 vCPUs (AMD EPYC).", "searches for saddles and their ends with a learned potential, and not DFT (86 atoms): 132 s on one shared H100.", "single points on a second search's paths with the learned potential PET-MAD and D3(BJ) (86 atoms): 81 s on 4 vCPUs (AMD EPYC).", "search for the lowest product with the learned potential PET-MAD and D3(BJ) (86 atoms): 203 s on 16 vCPUs (Intel Xeon).", "first guesses at the step's saddles with the learned potential PET-MAD and D3(BJ) (86 atoms): 237 s on 16 vCPUs (Intel Xeon).", "relaxations with a learned potential, and not DFT (86 atoms): 23 s on one shared H100.", "checks of the proposed structures with the learned potential PET-MAD and D3(BJ) (86 atoms): 16 s on 8 vCPUs (Intel Xeon).", "single points of a molecule or a capped cluster in HSE06-D3(BJ), ωB97M-V, r²SCAN+rVV10, in a triple-zeta basis, in PySCF, 5 runs (26 to 28 atoms): 233 to 408 s each on 16 vCPUs (AMD EPYC, Intel Xeon).", "single points of a molecule or a capped cluster in HSE06-D3(BJ), ωB97M-V, r²SCAN+rVV10, in a triple-zeta basis, in PySCF (2 atoms): 6 s on 8 vCPUs (AMD EPYC)."]}